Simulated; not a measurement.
{"formula": "Ca2CrHfO6", "space_group": "P2_1/c", "property": "surface energy and band edges", "of": {"face": "(1 0 -1)", "termination": "O, with O at 0.10 Å and O at 0.72 Å beneath it as cut"}, "method": {"name": "r²SCAN+U (U = 1 eV on Cr) on a slab, with HSE06 for the band edges that are marked so", "program": "dft", "known_error": "Magnets with a gap are untested, and on ten faces of other crystals ionisation energies were on average 0.8 eV too low in r²SCAN and 0.4 eV off in HSE06, and up to 1.7 and 1.1 too low. No slab in those tests had a U."}, "notes": ["The slab was started in the crystal's magnetic order, and no other was tried at the face.", "The band edges are the crystal's own, and leave out the face's states in the gap.", "The moments are sizes, for each element's outermost atoms, however deep those lie. Each is within a sphere whose radius is about 0.4 of its atom's shortest bond, so a change in that bond at the face changes the value by that alone.", "The cut breaks 14.0 Ca–O (2.35 to 2.58 Å), 4.7 Cr–O (1.91 Å) and 4.7 Hf–O (2.05 Å) bonds per nm², for the two new faces together.", "The slab is bare and stoichiometric. A learned potential (PET-OMat) chose its cut and starting positions, from which r²SCAN+U relaxed it, with its middle held. A reconstruction may have been missed.", "The values leave out spin–orbit coupling.", "The remaining notes are on the crystal's structure and ground state.", "r²SCAN+U can choose the wrong magnetic order, or give one to a crystal that really has none."], "caution": "Some of these results are doubtful; see the notes after them.", "values": {"surface_energy_J_per_m2": 1.31, "ionisation_energy_eV": 5.59, "electron_affinity_eV": 4.83, "ionisation_energy_hse06_eV": 6.7, "electron_affinity_hse06_eV": 4.42, "gap_at_face_eV": 0.56, "filled_surface_states_above_valence_top_eV": 0.2, "tensile_surface_stress_averaged_over_directions_N_per_m": 2.1, "outer_atoms_move_out_from_slab_middle_A": {"O": -0.26}, "moment_within_spheres_of_topmost_atoms_μB": {"Cr": 1.5}, "their_moment_within_spheres_in_the_crystal_μB": {"Cr": 1.71}}, "structure": {"cell": {"a": 5.425, "b": 5.566, "c": 9.377, "beta": 125}, "sites": [["Ca", "4e", 0.237, 0.0467, 0.7489], ["Cr", "2a", 0, 0, 0], ["Hf", "2d", 0.5, 0, 0.5], ["O", "4e", 0.1528, 0.2133, 0.4521], ["O", "4e", 0.2375, 0.6982, 0.4563], ["O", "4e", 0.3243, 0.0249, 0.2382]], "relaxed_in": "r²SCAN+U (U = 1 eV on Cr)", "starting_structure": "a calculated one from the Alexandria database", "slab": {"atoms": 60, "thickness_A": 16.3, "surface_cell": {"a": 5.57, "b": 7.68, "gamma": 90.0}}}, "ground_state": {"method": "r²SCAN+U", "program": "dft", "energy_above_hull_meV_per_atom": 42, "magnetic_order": "ferromagnetic"}, "notes_on_the_results": {"notes": ["In HSE06 the crystal and the slab may have their open shells in different states, so its band edges are less sure.", "In the slab's middle, the orbitals that have a U started from the crystal's own filling. Near its faces they went on from a thinner slab's, which had started from that too. The free atoms were slightly shaken. Some or all of the outer Cr ions ended in another filling than the crystal's. The outer ions' other fillings weren't searched, and one may lie lower.", "The remaining notes are on the crystal's structure and ground state.", "In our tests on oxides of tetravalent or pentavalent Cr, so narrow a gap in r²SCAN with a U was typically a quarter of HSE06's. So it may be several times too narrow, though the only one that we could set against measurement was too wide."]}, "run_times": {"this_property": ["The learned potential PET-OMat, first guess at the structure, which DFT may not use (20 atoms): 7 s on 4 vCPUs (AMD EPYC).", "The learned potential PET-OMat, screening and relaxations of candidate slabs, 4 runs (at most 96 atoms): from 2.0 min (1 face) to 4.4 min (14 faces) on 16 vCPUs, summing to 11 min.", "r²SCAN+U relaxation in a fixed cell, 8 runs (spin-polarised): from 69 s (20 atoms, 180 k-points, 6 steps) to 4.1 min (40 atoms, 15 k-points, cell with vacuum, 7 steps) on 16 vCPUs, summing to 21 min.", "r²SCAN+U single point, 11 runs (spin-polarised): from 20 s (20 atoms, 180 k-points) to 4.1 min (60 atoms, 36 k-points, cell with vacuum) on 16 vCPUs, summing to 18 min.", "r²SCAN+U single point with band energies, 3 runs (spin-polarised): from 15 s (20 atoms, 90 k-points, bands at 1 k-point) to 8.8 min (60 atoms, 36 k-points, bands at 38 k-points, cell with vacuum) on 16 vCPUs (AMD EPYC), summing to 14 min.", "r²SCAN+U single point with band energies (20 atoms, 36 k-points, bands at 1 k-point, spin-polarised): 22 s on 4 vCPUs (Intel Xeon).", "HSE06 single point with band energies (20 atoms, 36 k-points, bands at 3 k-points, spin-polarised): 86 s on 16 vCPUs (AMD EPYC).", "HSE06 single point, 2 runs (40 atoms, 9 k-points, spin-polarised, cell with vacuum): 59 min to 2.7 h each on 16 vCPUs.", "Together these used 77 vCPU-hours.", "These runs were for 3 cuts of its faces together."]}}